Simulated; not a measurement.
{"material": "amorphous La₆₀Al₂₁Hf₁₉ oxide", "nominal_atomic_percent": {"Al": 8.09, "Hf": 7.32, "La": 23.12, "O": 61.46}, "how_its_cells_were_made": "The learned potential PET-MAD-S 1.6 cooled 6 melts of about 98 atoms (starting temperature 3600 to 4400 K) at 80 to 97 K/ps, with its pressure corrected to DFT's, to 45% of their starting temperature, and then to 300 K in a few ps. VASP, in r²SCAN+rVV10 without spin, then relaxed each glass's atoms and volume at 0 K. Springs kept the hot anions from pairing. So fast a quench leaves more disorder than a real glass has, and the composition may really crystallise or unmix.", "cell": "Number 2 of 6. One cell's values scatter about the glass's.", "atoms_in_the_cell": {"Al": 8, "Hf": 7, "La": 24, "O": 62}, "structure": {"method": "A learned potential's quench, last relaxed in r²SCAN+rVV10 by our DFT code.", "cubic_cell_side_angstrom": 11.418, "positions_angstrom": {"Al": [[7.42, 9.97, 6.26], [5.98, 3.12, 0.95], [3.42, 9.06, 4.17], [10.85, 2.99, 4.01], [1.79, 7.64, 8.57], [4.24, 0.89, 1.44], [3.05, 4.91, 7.57], [5.44, 11.08, 4.03]], "Hf": [[0.09, 5.09, 9.82], [11.37, 0.96, 10.07], [7.52, 6.06, 0.44], [0.35, 2.85, 6.77], [8.98, 3.19, 8.38], [4.55, 7.35, 6.21], [6.76, 8.11, 8.74]], "La": [[3.31, 10.25, 9.88], [2.84, 2.45, 9.48], [8.25, 0.46, 2.3], [1.83, 7.45, 0.93], [1.62, 5.89, 5.01], [7.58, 4.06, 4.12], [1.88, 3.6, 1.33], [7.86, 11.36, 9.77], [9.69, 6.03, 6.57], [9.82, 9.1, 0.23], [4.6, 5.94, 2.69], [10.25, 6.04, 2.33], [3.91, 2.8, 4.4], [4.34, 5.94, 10.31], [5.7, 9.18, 0.82], [5.72, 1.24, 7.13], [6.23, 4.81, 7.29], [1.01, 0.0, 1.95], [9.65, 0.43, 5.47], [7.56, 7.99, 4.0], [2.2, 10.98, 6.44], [11.19, 8.97, 4.14], [10.56, 9.12, 7.86], [9.61, 3.09, 0.46]], "O": [[9.29, 6.9, 0.23], [0.96, 1.51, 8.23], [7.68, 11.31, 7.33], [5.64, 0.58, 2.54], [7.87, 10.38, 0.6], [6.72, 7.08, 1.94], [0.56, 9.38, 1.04], [4.38, 0.49, 5.19], [0.49, 3.08, 10.58], [11.2, 3.53, 2.4], [2.04, 4.88, 9.17], [9.44, 1.76, 9.77], [6.1, 4.64, 0.02], [1.8, 0.59, 10.81], [7.85, 6.62, 7.94], [3.91, 10.75, 0.71], [0.38, 1.8, 4.96], [7.46, 2.11, 0.84], [4.56, 2.21, 0.3], [10.53, 10.62, 9.7], [4.36, 4.09, 8.56], [2.89, 1.55, 2.4], [6.04, 6.52, 5.0], [0.0, 7.48, 5.94], [7.06, 2.61, 8.5], [9.45, 8.31, 2.65], [3.42, 7.3, 4.26], [0.8, 7.0, 3.09], [2.75, 7.79, 10.05], [5.0, 9.47, 3.49], [8.93, 9.17, 5.82], [5.11, 6.9, 8.14], [10.3, 11.1, 3.28], [8.35, 4.7, 1.76], [5.59, 3.66, 2.66], [3.23, 5.24, 0.76], [5.92, 2.98, 5.6], [11.38, 10.51, 6.17], [0.39, 5.56, 0.35], [4.09, 5.25, 6.09], [1.99, 10.0, 3.81], [11.12, 4.3, 5.17], [2.56, 6.69, 7.29], [4.08, 7.67, 1.18], [2.71, 4.47, 3.41], [2.24, 3.57, 6.68], [9.42, 4.5, 9.98], [3.6, 9.17, 5.95], [8.43, 9.15, 9.17], [1.64, 9.38, 8.19], [7.09, 10.85, 4.69], [3.73, 0.6, 8.27], [6.41, 7.27, 10.59], [0.13, 7.05, 9.01], [8.83, 6.06, 4.34], [10.91, 4.3, 7.91], [5.73, 9.85, 9.76], [6.23, 8.81, 6.74], [9.94, 1.96, 7.11], [10.6, 0.87, 0.64], [8.36, 4.15, 6.59], [9.18, 2.34, 3.88]]}}, "density": {"method": "The volume that VASP's r²SCAN+rVV10 gave after the learned potential's quench.", "known_error": "It was 4% from the measured density (root mean square) in 45 oxide glasses and dense films.", "g_per_cm3": 6.46}, "thermal_conductivity": {"method": "Calculated by the harmonic theory of Allen and Feldman, in r²SCAN+rVV10 without spin, by our plane-wave PAW DFT code. That relaxed the cell's atoms again at its volume, to 0.003 eV/Å, and found its force constants by perturbation theory, at 500 eV and Γ. They were interpolated to 4×4×4 wavevectors, with the long-ranged forces of the Born charges. A mode's diffusivity sums its couplings to the others by the heat flux, and we gave that sum's delta function a Gaussian's standard deviation of 0.94 meV, which is four spacings of the lower half of the modes. The modes have Bose–Einstein statistics, and the structure is frozen at every temperature. Anharmonicity, the long free paths of sound waves, any electrons' heat and a film's interfaces are left out.", "known_error": "It usually reads low, and it failed its check on films. For about 55 bulk oxide glasses at room temperature, it gave a median 0.8 of the measured value, and 0.65 to 1.1 for eight in ten. About a quarter of those were measured as diffusivities, which we multiplied by our own heat capacities. For 19 oxide and nitride films the median was 0.8 too, but that range was 0.5 to 1.6, and it predicted the changes between one laboratory's films no better than assuming none. In–Zn and In–Ga–Zn oxides read 0.45 to 0.75, and no oxide of Hf or Zr could be checked. Other temperatures are nearly unchecked, and the cold values can be much lower still, as Si₃N₄'s was at 100 K.", "at_300_k_w_per_m_k": 0.745, "along_x_y_and_z_at_300_k_w_per_m_k": [0.77, 0.751, 0.714], "by_temperature_w_per_m_k": {"100 K": 0.4, "150 K": 0.539, "200 K": 0.635, "250 K": 0.7, "300 K": 0.745, "400 K": 0.798, "500 K": 0.827, "600 K": 0.844}}, "dielectric_response": {"method": "Perturbation theory in r²SCAN+rVV10 by our DFT code, on a shifted 2×2×2 mesh, with the ions' part from the harmonic modes at Γ. One soft mode can dominate that part in a cell.", "known_error": "These weren't themselves checked against measurements. In 356 oxide cells both constants were a median 2% above those of a method in VASP, whose static constant erred by about 25% against measured oxides. That one was 1.6 to 1.8 times too high for five of nine films with much La or Zr, and only 0.4 to 0.6 of the four highest measured constants, those of Nb₂O₅, SrTa₂O₆, LaLuO₃ and a bismuth borate.", "electronic_dielectric_constant": 4.07, "static_dielectric_constant": 22.1, "mean_born_charges_e": {"Al": 2.72, "Hf": 4.83, "La": 4.1, "O": -2.48}}, "run_times": ["r²SCAN+rVV10 relaxation, perturbation theory with a field and Allen–Feldman sums in our DFT code (101 atoms): 881 s on 16 vCPUs (AMD EPYC)."]}